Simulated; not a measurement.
{"formula": "Li4RhSiO6", "space_group": "C2", "property": "Bader charges", "method": {"name": "r²SCAN, with Bader's analysis of the density", "program": "our DFT code", "known_error": "In our tests on over 100 crystals, our DFT code's and VASP's mean charges of an element differed by 0.01 e in the median, and by about 0.3 e at most, in perchlorates, where our DFT code's match a calculation with all the electrons."}, "notes": ["Sites are numbered by element in the order of the structure's list, and are given only where an element's atoms differ by 0.05 e or more.", "A Bader charge is not an oxidation state: in a salt it's usually smaller, and in an alloy it also counts how the atoms share the space.", "Our own script averages the atoms' charges, and gives any maximum of the density on a bond between two like atoms of a non-metal or metalloid to those atoms.", "The remaining notes are on the crystal's structure and ground state.", "r²SCAN can choose the wrong magnetic order, or give one to a crystal that really has none."], "caution": "The crystal's structure or ground state is in some doubt; see the notes after the results.", "values": {"mean_charges_e": {"Li": 0.9, "Rh": 1.54, "Si": 3.3, "O": -1.41}, "charges_of_unlike_sites_e": {"O1": -1.44, "O2": -1.35, "O3": -1.44}, "mean_basin_volumes_Å3": {"Li": 2.8, "Rh": 10.8, "Si": 2.6, "O": 12.4}}, "structure": {"cell": {"a": 4.986, "b": 8.512, "c": 4.993, "beta": 110.18}, "sites": [["Li", "2a", 0, 0, 0], ["Li", "2a", 0, 0.3207, 0], ["Li", "2a", 0, 0.6649, 0], ["Li", "2b", 0, 0.1678, 0.5], ["Rh", "2b", 0, 0.8346, 0.5], ["Si", "2b", 0, 0.496, 0.5], ["O", "4c", 0.2166, 0.6492, 0.7206], ["O", "4c", 0.2235, 0.4898, 0.2819], ["O", "4c", 0.2299, 0.3504, 0.7239]], "relaxed_in": "r²SCAN", "starting_structure": "a calculated one from the Open Quantum Materials Database"}, "ground_state": {"method": "r²SCAN", "program": "our DFT code", "energy_above_hull_meV_per_atom": 47, "magnetic_order": "ferromagnetic", "kind_of_order_is_decided_in_this_method": false}, "notes_on_the_results": {"notes": ["The remaining notes are on the crystal's structure and ground state.", "The magnetic order is undecided, since the lowest states are too close to rank with confidence.", "The gap depends on the order: in r²SCAN and on the same k-points, another state, with opposed spins and no net moment, has a gap of 0.27 eV.", "Without a U, the gap in r²SCAN of a compound with moments on an open d shell can be several times too narrow.", "The ground state leaves out spin–orbit coupling, which is strong on Rh, and can change or remove the moments, and with them the order and any gap."]}, "run_times": {"this_property": ["Our DFT code, r²SCAN single point with Bader charges (12 atoms, 10×10×10 k-mesh, spin-polarised): 30 s on 16 vCPUs (AMD EPYC)."]}}